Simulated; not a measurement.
{"formula": "C10H15N5O4", "space_group": "P2_1", "property": "orbital make-up of the electronic states", "method": {"name": "r²SCAN+rVV10, with Löwdin's projections of the states", "program": "our DFT code", "known_error": "In our tests on 61 crystals, our DFT code and VASP agreed within 0.05 eV on a centre and 1 point on a share nine times in ten, but another choice of orbitals often changes a share by 10 to 60% of itself, and typically moves a centre by 0.1 eV, or by 0.3 for an early metal's d and 0.7 for a metal's p."}, "notes": ["Our DFT code projects the states on free atoms' orbitals, made orthogonal by Löwdin's method, and our own script averages over energy, so counts and shares are approximate.", "A shell's centre is the mean energy of the middle 80% of its filled states, over all its element's atoms, and its marks are the means around their 10% and 90% points. Its count includes its share of the bonds, so a formally empty shell has one too.", "Energies are from the valence-band top, and states are counted down to −12 eV. A shell may have gaps between its marks, so its centre is a mean and needn't be a level. Weight in a distant band can pull a mark far out, and the centre too.", "The shares of the highest filled and the lowest empty state are means over any states that are degenerate with them. Those within 0.3 eV can differ, since a flatter band nearby can outweigh that state.", "The rest of the states lies in shells that aren't named, such as most elements' outer s, or in no orbital, as between the atoms.", "The remaining notes are on the crystal's structure and ground state.", "In a crystal of molecules, the gap in r²SCAN+rVV10 was typically 35 to 45% narrower than by G₀W₀ in our tests."], "caution": "Some of these results are doubtful; see the notes after them.", "values": {"filled_shells": {"C 2p": {"electrons_per_atom": 2.5, "centre_eV": -5.95, "lower_mark_eV": -9.9, "upper_mark_eV": -1.9}, "H 1s": {"electrons_per_atom": 0.6, "centre_eV": -6.47, "lower_mark_eV": -10.0, "upper_mark_eV": -2.7}, "O 2p": {"electrons_per_atom": 4.7, "centre_eV": -4.34, "lower_mark_eV": -8.7, "upper_mark_eV": -1.5}, "N 2p": {"electrons_per_atom": 3.6, "centre_eV": -4.61, "lower_mark_eV": -9.8, "upper_mark_eV": -1.0}}, "shares_within_0.3_eV_of_the_valence_band_top_percent": {"N 2p": 58, "C 2p": 40, "O 2p": 1, "the rest": 1}, "shares_within_0.3_eV_of_the_conduction_band_bottom_percent": {"C 2p": 60, "N 2p": 33, "H 1s": 1, "the rest": 6}, "shares_of_the_highest_filled_state_percent": {"N 2p": 53, "C 2p": 45, "the rest": 1}, "shares_of_the_lowest_empty_state_percent": {"C 2p": 59, "N 2p": 34, "the rest": 6}}, "structure": {"cell": {"a": 4.603, "b": 7.717, "c": 15.845, "beta": 97.08}, "sites": [["C", "2a", 0.0157, 0, 0.1476], ["C", "2a", 0.0587, 0.1616, 0.3548], ["C", "2a", 0.0557, 0.3887, 0.6695], ["C", "2a", 0.0773, 0.4063, 0.1556], ["C", "2a", 0.137, 0.1144, 0.0825], ["C", "2a", 0.1906, 0.4538, 0.6022], ["C", "2a", 0.2449, 0.0182, 0.2257], ["C", "2a", 0.2575, 0.1301, 0.6608], ["C", "2a", 0.2809, 0.2597, 0.1385], ["C", "2a", 0.374, 0.3383, 0.5641], ["H", "2a", 0.0183, 0.3665, 0.8737], ["H", "2a", 0.0282, 0.9568, 0.9054], ["H", "2a", 0.0336, 0.6635, 0.9661], ["H", "2a", 0.0947, 0.8586, 0.8081], ["H", "2a", 0.1635, 0.2848, 0.347], ["H", "2a", 0.1186, 0.6116, 0.2334], ["H", "2a", 0.1935, 0.5506, 0.8378], ["H", "2a", 0.2906, -0.0026, 0.6828], ["H", "2a", 0.3461, 0.7861, 0.5222], ["H", "2a", 0.4013, 0.9105, 0.2327], ["H", "2a", 0.4074, 0.084, -0.0049], ["H", "2a", 0.4327, 0.6442, 0.1317], ["H", "2a", 0.4686, 0.3136, 0.1112], ["H", "2a", 0.4582, 0.81, 0.0735], ["H", "2a", 0.5104, 0.4967, 0.4709], ["O", "2a", 0.2463, 0.5364, 0.2021], ["O", "2a", 0.349, 0.0179, 0.0445], ["O", "2a", 0.3978, 0.1743, 0.2169], ["O", "2a", 0.4641, 0.1934, 0.9137], ["N", "2a", 0.0807, 0.2276, 0.7017], ["N", "2a", 0.1036, 0.0233, 0.3038], ["N", "2a", 0.1154, 0.6249, 0.5877], ["N", "2a", 0.4021, 0.1761, 0.5969], ["N", "2a", 0.4799, 0.8771, 0.5003]], "relaxed_in": "r²SCAN+rVV10", "starting_structure": "a measured one from the Crystallography Open Database"}, "ground_state": {"method": "r²SCAN+rVV10", "program": "our DFT code", "energy_above_hull_meV_per_atom": 190, "magnetic_order": "none"}, "notes_on_the_results": {"notes": ["What a shell has below the lowest energy that is counted, as in the 2s bands of N, O and F, is left out, so its count can be short. That limit may run through a band here, so the marks and centres of H 1s may depend on it."]}, "run_times": {"this_property": ["Our DFT code, r²SCAN+rVV10 single point with density of states (68 atoms, 72 k-points, 336-point k-mesh for the density of states): 3.7 min on 16 vCPUs (Intel Xeon)."]}}